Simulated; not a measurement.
{"formula": "Zr5CuBi3", "space_group": "P6_3/mcm", "property": "surface energy and work function", "of": {"face": "(1 1 -2 0)", "termination": "Zr, with 2 Bi at 0.57 Å beneath it as cut"}, "method": {"name": "r²SCAN on a slab", "program": "dft", "known_error": "In our r²SCAN tests, work functions were 0.2 eV too low on average and up to 0.7 (37 faces of 16 crystals), and five elements' mean surface energies within 21% of measurement; compounds' are untested."}, "notes": ["The surface stress is rough: in our test on one face of a metal, it went from 0.8 to 1.9 N/m with the mesh and the thickness.", "The cut isn't flat, but goes round some atoms.", "The cut breaks 24.5 Zr–Bi (2.99 to 3.16 Å) and 17.8 Zr–Zr (3.62 Å) bonds per nm², for the two new faces together.", "The slab is bare and stoichiometric. A learned potential (PET-OMat) chose its cut and starting positions, from which r²SCAN relaxed it. A reconstruction may have been missed, and no other thickness was tried.", "The values leave out spin–orbit coupling."], "structure": {"cell": {"a": 8.778, "c": 5.907}, "sites": [["Zr", "4d", "1/3", "2/3", 0], ["Zr", "6g", 0.2582, 0, 0.25], ["Cu", "2b", 0, 0, 0], ["Bi", "6g", 0.6137, 0, 0.25]], "relaxed_in": "r²SCAN", "starting_structure": "a measured one from the Crystallography Open Database", "slab": {"atoms": 54, "thickness_A": 13.2, "surface_cell": {"a": 5.91, "b": 15.2, "gamma": 90.0}}}, "values": {"surface_energy_J_per_m2": 1.23, "work_function_eV": 3.93, "tensile_surface_stress_averaged_over_directions_N_per_m": 1.7, "outer_atoms_move_out_from_slab_middle_A": {"Zr": -0.47}}, "ground_state": {"method": "r²SCAN", "program": "dft", "energy_above_hull_meV_per_atom": 0, "magnetic_order": "none"}, "notes_on_the_results": {"notes": ["Another cut of this face gives 1.21 J/m²."]}, "run_times": {"this_property": ["The learned potential PET-OMat, first guess at the structure, which DFT may not use (18 atoms): 12 s on 4 vCPUs (AMD EPYC).", "The learned potential PET-OMat, screening and relaxations of candidate slabs, 4 runs: from 44 s (at most 112 atoms, 1 face) to 3.1 min (at most 112 atoms, 11 faces) on 16 vCPUs, summing to 6.0 min.", "r²SCAN relaxation in a fixed cell, 6 runs (cell with vacuum): from 44 s (36 atoms, 35 k-points, 4 steps) to 3.4 min (72 atoms, 15 k-points, 6 steps) on 16 vCPUs (AMD EPYC), summing to 7.8 min.", "r²SCAN single point, 10 runs: from 17 s (18 atoms, 539 k-points) to 2.7 min (72 atoms, 28 k-points, cell with vacuum) on 16 vCPUs (AMD EPYC), summing to 12 min.", "Together these used 6.8 vCPU-hours.", "These runs were for 6 cuts of its faces together."]}}